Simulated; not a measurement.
{"formula": "Hf2Mn5B4", "space_group": "Fmmm", "property": "magnetic moments under pressure", "method": {"name": "r²SCAN, from cells of slightly less and more volume with the shape and atoms relaxed, at 0 K", "program": "dft", "known_error": "In our tests of r²SCAN on three strongly magnetic metals, the net moment's fall with pressure was within 12% of the measured one in two of them, but three times too small in YFe₂, and in 29 crystals whose d ln m/d ln V was 1 or more, another meta-GGA found no magnetic order in half, and typically differed by a factor of two in the rest."}, "notes": ["r²SCAN can give V, Cr or Mn moments that are too large, or that the real metal lacks, and may then make it far too soft. In one test, on ten metals in which a third or more of the atoms were of those elements and had at least 1 μB, three bulk moduli were 24 to 43% below the measured ones, and the rest within 18%.", "The values leave out spin–orbit coupling.", "The remaining notes are on the crystal's structure and ground state.", "r²SCAN can give a metal moments that are too large, or that the real one lacks, and can choose the wrong order."], "caution": "The crystal's structure or ground state is in some doubt; see the notes after the results.", "structure": {"cell": {"a": 4.797, "b": 9.144, "c": 11.309}, "sites": [["Hf", "8i", 0, 0, 0.3582], ["Mn", "4a", 0, 0, 0], ["Mn", "8e", 0.25, 0.25, 0], ["Mn", "8f", 0.25, 0.25, 0.25], ["B", "16m", 0, 0.1162, 0.1461]], "relaxed_in": "r²SCAN", "starting_structure": "a guess, made by putting other elements into a known structure and scaling its cell"}, "values": {"log_moment_slope_with_log_volume": 2.28, "hydrostatic_bulk_modulus_GPa": 175}, "ground_state": {"method": "r²SCAN", "program": "dft", "energy_above_hull_meV_per_atom": 227, "magnetic_order": "antiferromagnetic"}, "notes_on_the_results": {"notes": ["With 2% less and more volume (steps of 0.02 in ln V), and the shape and atoms relaxed, in the same magnetic order, the pressure changes by +3.68 and −3.30 GPa, which is a bulk modulus of 175 GPa. Each 1% of volume changes a by 0.34%, b by 0.25% and c by 0.40%.", "The integral of the spin density's size, which is 1.07 μB per atom, changes by −4.53% when squeezed and by +4.60% when stretched, so d ln m/d ln V is 2.28.", "The remaining notes are on the crystal's structure and ground state.", "The crystal's relaxation moved far from the starting structure."]}, "run_times": {"this_property": ["r²SCAN relaxation in a fixed cell, 8 runs (22 atoms, 432 k-points, spin-polarised): from 37 s (3 steps) to 3.3 min (4 steps) on 16 vCPUs, summing to 19 min."]}}